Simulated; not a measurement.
{"formula": "Bi3O3(PO4)", "space_group": "C2/m", "property": "refractive index and optical absorption", "method": {"name": "r²SCAN with spin–orbit coupling, by independent particles, with the shift that would give HSE06's gap without the coupling, and without excitons, local fields or phonons", "program": "dft", "known_error": "In our tests it missed 15 measured gaps of compounds of Tl, Pb or Bi by 0.4 eV on average, mostly too low, and eight refractive indices were 4% too high."}, "notes": ["Each transition is smeared by 0.1 eV, which limits how well an onset is placed.", "The remaining notes are on the crystal's structure and ground state.", "With spin–orbit coupling a gap in r²SCAN is usually too narrow, so it needn't be nearer the real one than the gap without."], "caution": "The crystal's structure or ground state is in some doubt; see the notes after the results.", "structure": {"cell": {"a": 12.803, "b": 13.483, "c": 11.868, "beta": 108.93}, "sites": [["Bi", "4g", 0, 0.1723, 0], ["Bi", "8j", 0.0027, 0.1663, 0.3129], ["Bi", "8j", 0.1492, 0.3383, 0.5539], ["Bi", "8j", 0.1755, 0.3432, 0.2305], ["Bi", "8j", 0.1738, 0.3464, 0.8944], ["P", "4i", 0.178, 0, 0.8761], ["P", "4i", 0.162, 0, 0.2582], ["P", "4i", 0.4798, 0, 0.6753], ["O", "4h", 0, 0.2332, 0.5], ["O", "4i", 0.1077, 0, 0.3573], ["O", "4i", 0.173, 0, 0.7448], ["O", "4i", 0.2998, 0, 0.9599], ["O", "4i", 0.2883, 0, 0.3136], ["O", "4i", 0.3527, 0, 0.6405], ["O", "4i", 0.4643, 0, 0.1893], ["O", "8j", -0.0043, 0.2752, 0.1632], ["O", "8j", 0.0091, 0.4039, 0.6207], ["O", "8j", 0.1227, 0.0955, 0.9002], ["O", "8j", 0.1267, 0.0956, 0.1841], ["O", "8j", 0.1688, 0.2483, 0.7208], ["O", "8j", 0.169, 0.2663, 0.0556], ["O", "8j", 0.1644, 0.2492, 0.3812]], "relaxed_in": "r²SCAN", "starting_structure": "a calculated one from the Alexandria database"}, "values": {"refractive_index_at_long_wavelengths": 2.23, "electronic_permittivity": 4.97, "refractive_index_at_589_nm": 2.32, "refractive_index_at_589_nm_by_polarisation": {"along b": 2.26, "at 5° from a": 2.35, "nearly perpendicular to the ab plane": 2.36}, "birefringence_at_long_wavelengths": 0.087, "birefringence_at_589_nm": 0.093, "abbe_number": 17, "onset_of_direct_absorption_at_1_per_μm_eV": 3.32, "onset_above_band_gap_eV": 0.28, "onset_of_direct_absorption_at_10_per_μm_eV": 4.18, "direct_absorption_at_589_nm_per_μm": 0, "efficiency_of_an_ideal_solar_cell_0.5_μm_thick_by_direct_absorption_percent": 1.9}, "ground_state": {"method": "r²SCAN", "program": "dft", "energy_above_hull_meV_per_atom": 0, "magnetic_order": "none"}, "notes_on_the_results": {"notes": ["Every transition is moved up by 0.70 eV, which without the coupling would make the least direct gap 3.68 eV, as in HSE06. The coupling narrows r²SCAN's least direct gap by 0.40 eV, to 2.58 eV, which the shift makes 3.28 eV. It narrows r²SCAN's band gap by 0.48 eV, and the same change turns the 3.52 eV in HSE06 into 3.04 eV.", "Some polarisation reaches 1 per μm at 3.28 eV, and at 3.55 eV all of them do, a spread of 0.27 eV. The first polarisation lies along b and the last at 10° from a, 90° apart.", "Up to 10 eV, the mean ε₂, smoothed by 0.1 eV, has peaks of 7.0 at 5.4 eV and 5.6 at 8.1 eV.", "Sunlight (AM1.5G) offers 1.7 mA/cm² above the band gap of 3.04 eV, of which a film 500 nm thick on a mirror, with no reflection at its front, absorbs 0.8 by direct transitions. With only the radiative loss of a perfect absorber with that gap, a film's efficiency would be 1.9%.", "Without the coupling, by the same functional and shift, absorption would reach 1 per μm at 3.76 eV, which is 0.24 eV above its band gap of 3.52 eV; the spread between polarisations would be 0.64 eV; the index at 589 nm would be 2.23; the Abbe number would be 23.7; a film's efficiency would be 0.4%.", "The remaining notes are on the crystal's structure and ground state.", "The crystal's relaxation moved far from the starting structure.", "The ground state's band edges weren't searched for again with spin–orbit coupling, so its gap with that may be too wide.", "Without spin–orbit coupling, a wide gap in r²SCAN of an oxide of Bi is typically within about 10% of the measured edge of absorption."]}, "run_times": {"this_property": ["r²SCAN single point (66 atoms, 12 k-points): 16 s on 16 vCPUs (Intel Xeon).", "HSE06 single point with band energies (66 atoms, 9 k-points, bands at 5 k-points): 67 s on 32 vCPUs (Intel Xeon).", "r²SCAN+SOC single point with band energies (66 atoms, 12 k-points, with a search for the band edges over many further k-points): 38 s on 16 vCPUs (AMD EPYC).", "r²SCAN+SOC single point with independent-particle optics (66 atoms, 12 k-points, 96-point k-mesh for the optics, 958 bands): 28 min on 16 vCPUs (Intel Xeon).", "r²SCAN single point with independent-particle optics, 2 runs (66 atoms, 479 bands): 66 s (12 k-points, 96-point k-mesh for the optics) and 2.7 min (18 k-points, k·p interpolation between the k-points) on 16 vCPUs.", "Together these used 9.2 vCPU-hours."]}}